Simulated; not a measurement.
{"formula": "NiPtSnO6", "space_group": "P4_2nm", "property": "orbital make-up of the electronic states", "method": {"name": "r²SCAN+U (U = 2.4 eV on Ni), with Löwdin's projections of the states", "program": "our DFT code", "known_error": "In our tests on eleven compounds of Cr to Ni, VASP's U, which acts on other orbitals than our DFT code's, gave the d states 1 to 9 points more of the valence edge, in one made the lowest empty state another band's, and moved the d states' centre up by up to 0.4 eV and the anion's p down by up to 0.6 in the five where those were compared, while another choice of orbitals often changes a share by 10 to 60% of itself."}, "notes": ["Our DFT code projects the states on free atoms' orbitals, made orthogonal by Löwdin's method, and our own script averages over energy, so counts and shares are approximate.", "A shell's centre is the mean energy of the middle 80% of its filled states, over all its element's atoms, and its marks are the means around their 10% and 90% points. Its count includes its share of the bonds, so a formally empty shell has one too.", "What a shell has below the lowest energy that is counted, as in the 2s bands of N, O and F, is left out, so its count can be short.", "Energies are from the Fermi level, and states are counted down to −12 eV, or −17 for Sn 5s. A shell may have gaps between its marks, so its centre is a mean and needn't be a level. Weight in a distant band can pull a mark far out, and the centre too.", "The U lowers the filled states of the shell that it acts on and raises the empty ones, so these figures depend on its size.", "Densities of states are of both spins, and are converged to about 5%, except beside narrow peaks and in dips. Those at the Fermi level are averaged over about 0.1 eV, so beside a steep edge they take in its tail.", "The rest of the states lies in shells that aren't named, such as most elements' outer s, or in no orbital, as between the atoms. Most metals' empty p shells aren't projected on, so their neighbours' counts and shares take in part of that weight.", "These states are calculated without spin–orbit coupling, which would split Pt 5d and Sn 5p.", "The remaining notes are on the crystal's structure and ground state.", "The magnetic orders were compared without spin–orbit coupling, which is strong on Pt, and can change which is lowest.", "r²SCAN+U can choose the wrong magnetic order, or give one to a crystal that really has none."], "caution": "The crystal's structure or ground state is in some doubt; see the notes after the results.", "values": {"filled_shells": {"Ni 3d": {"electrons_per_atom": 8.1, "centre_eV": -2.86, "lower_mark_eV": -5.4, "upper_mark_eV": -0.9}, "Pt 5d": {"electrons_per_atom": 7.2, "centre_eV": -4.94, "lower_mark_eV": -7.3, "upper_mark_eV": -1.1}, "Sn 5s": {"electrons_per_atom": 0.6, "centre_eV": -6.83, "lower_mark_eV": -8.4, "upper_mark_eV": -2.8}, "Sn 5p": {"electrons_per_atom": 0.8, "centre_eV": -4.61, "lower_mark_eV": -7.2, "upper_mark_eV": -1.6}, "O 2p": {"electrons_per_atom": 4.9, "centre_eV": -3.22, "lower_mark_eV": -6.7, "upper_mark_eV": -0.7}}, "states_at_the_fermi_level_per_eV_per_atom": 0.18, "mean_states_per_eV_per_atom_in_ranges_from_the_fermi_level": {"−1.5 to 0 eV": 0.77, "−0.3 to 0 eV": 0.41, "0 to 0.3 eV": 0.34, "0 to 1.5 eV": 0.15}, "shares_at_the_fermi_level_percent": {"O 2p": 64, "Ni 3d": 17, "Pt 5d": 15, "Sn 5p": 1, "the rest": 3}, "states_at_the_fermi_level_per_eV_per_atom_of_its_element": {"Ni 3d": 0.28, "Pt 5d": 0.24, "Sn 5s": 0.007, "Sn 5p": 0.013, "O 2p": 0.18}}, "structure": {"cell": {"a": 4.595, "c": 9.411}, "sites": [["Ni", "2a", 0, 0, 0], ["Pt", "2a", 0, 0, 0.335], ["Sn", "2a", 0, 0, 0.668], ["O", "4c", 0.1875, 0.1875, 0.1702], ["O", "4c", 0.1945, 0.1945, 0.4943], ["O", "4c", 0.204, 0.204, 0.8357]], "relaxed_in": "r²SCAN+U (U = 2.4 eV on Ni)", "starting_structure": "a calculated one from the Alexandria database"}, "ground_state": {"method": "r²SCAN+U", "program": "our DFT code", "energy_above_hull_meV_per_atom": 89, "magnetic_order": "antiferromagnetic"}, "notes_on_the_results": {"notes": ["Within 1.5 eV of the Fermi level the density of states, per eV and atom and averaged over about 0.1 eV, is highest (1.23) at −1.20 eV. It stays above half of that from −2.38 to −0.93 eV, which reaches beyond those 1.5 eV. Within 1.5 eV of the Fermi level it is lowest (0.000) at the upper end of that range.", "The remaining notes are on the crystal's structure and ground state.", "The electrons with a U may settle in several states, and this is the lowest that a search found in this cell.", "The crystal comes out as a metal with its U, which suits insulators: a U favours moments, and an order of charges or orbitals that would open a gap can be missed."]}, "run_times": {"this_property": ["Our DFT code, r²SCAN+U single point with density of states (36 atoms, 6×6×6 k-mesh, 11×11×11 k-mesh for the density of states, spin-polarised): 4.7 min on 16 vCPUs (AMD EPYC)."]}}